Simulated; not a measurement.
{"formula": "BaLaAgSe2S", "space_group": "Cmcm", "property": "surface energy and band edges", "of": {"face": "(0 1 1)", "termination": "Ag, with Se at 0.64 Å beneath it as cut"}, "method": {"name": "r²SCAN+rVV10 on a slab, with HSE06 for the band edges that are marked so", "program": "dft", "known_error": "In our tests on ten faces, ionisation energies were on average 0.4 eV off in HSE06 and 0.8 in r²SCAN, and up to 1.1 and 1.7 too low (MgO), and seven faces' affinities 0.3 and 0.4 eV off on average, and up to 0.9 and 1.2; the surface energy is untested."}, "notes": ["The band edges are the crystal's own, and leave out the face's states in the gap.", "The cut isn't flat, but goes round some atoms.", "The cut breaks 7.8 Ba–Se (3.41 to 3.60 Å), 2.6 Ag–Se (2.63 Å) and 2.6 La–S (2.90 Å) bonds per nm², besides 5.2 Ag–La (3.49 Å) contacts, for the two new faces together.", "The slab is bare and stoichiometric. A learned potential (PET-OMat) chose its cut and starting positions, from which r²SCAN+rVV10 relaxed it, with its middle held. A reconstruction may have been missed.", "The remaining notes are on the crystal's structure and ground state.", "r²SCAN+rVV10 puts Cu's and Ag's filled d levels too high, so such a compound's gap is typically 0.6 to 1.1 eV too narrow, and can close."], "structure": {"cell": {"a": 4.343, "b": 14.02, "c": 10.804}, "sites": [["Ag", "4c", 0, 0.4732, 0.25], ["Ba", "4c", 0, 0.7399, 0.25], ["La", "4a", 0, 0, 0], ["Se", "8f", 0, 0.3567, 0.0588], ["S", "4c", 0, 0.0755, 0.25]], "relaxed_in": "r²SCAN+rVV10", "starting_structure": "a calculated one from the Open Quantum Materials Database", "slab": {"atoms": 60, "thickness_A": 21.4, "surface_cell": {"a": 4.34, "b": 17.7, "gamma": 90.0}}}, "values": {"surface_energy_J_per_m2": 0.62, "ionisation_energy_eV": 5.63, "electron_affinity_eV": 3.76, "ionisation_energy_hse06_eV": 5.93, "electron_affinity_hse06_eV": 3.62, "gap_at_face_eV": 1.5, "filled_surface_states_above_valence_top_eV": 0.37, "tensile_surface_stress_averaged_over_directions_N_per_m": 0.7, "outer_atoms_move_out_from_slab_middle_A": {"Ag": -0.23}}, "ground_state": {"method": "r²SCAN+rVV10", "program": "dft", "energy_above_hull_meV_per_atom": 0, "magnetic_order": "none"}, "run_times": {"this_property": ["The learned potential PET-OMat, first guess at the structure, which DFT may not use (12 atoms): 11 s on 4 vCPUs (AMD EPYC).", "The learned potential PET-OMat, screening and relaxations of candidate slabs, 3 runs (at most 128 atoms): from 37 s (1 face) to 4.6 min (14 faces) on 16 vCPUs, summing to 6.0 min.", "r²SCAN+rVV10 relaxation in a fixed cell, 6 runs (cell with vacuum): from 26 s (48 atoms, 4 k-points, 5 steps) to 78 s (72 atoms, 4 k-points, 5 steps) on 16 vCPUs (AMD EPYC), summing to 4.8 min.", "r²SCAN+rVV10 single point, 6 runs (cell with vacuum): from 21 s (36 atoms, 10 k-points) to 46 s (60 atoms, 10 k-points) on 16 vCPUs (AMD EPYC), summing to 2.9 min.", "r²SCAN+rVV10 single point, 6 runs: from 22 s (12 atoms, 48 k-points) to 60 s (24 atoms, 10 k-points, cell with vacuum) on 4 vCPUs (AMD EPYC), summing to 3.8 min.", "r²SCAN+rVV10 single point with band energies, 3 runs (cell with vacuum): from 1.8 min (48 atoms, 10 k-points, bands at 21 k-points) to 2.1 min (60 atoms, 10 k-points, bands at 21 k-points) on 16 vCPUs (AMD EPYC), summing to 5.8 min.", "r²SCAN+rVV10 single point with band energies, 2 runs (12 atoms, bands at 1 k-point): 11 s (24 k-points) and 15 s (48 k-points) on 4 vCPUs (AMD EPYC).", "HSE06 single point with band energies (12 atoms, 48 k-points, bands at 2 k-points): 36 s on 16 vCPUs (AMD EPYC).", "HSE06 single point, 3 runs (cell with vacuum): from 46 s (24 atoms, 3 k-points) to 3.1 min (48 atoms, 4 k-points) on 16 vCPUs (AMD EPYC), summing to 4.8 min.", "Together these used 7.0 vCPU-hours.", "These runs were for 3 cuts of its faces together."]}}